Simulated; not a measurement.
{"formula": "AgScO2", "space_group": "R-3m", "property": "point defect", "of": {"defect": "interstitial H"}, "method": {"name": "r²SCAN supercell at one k-point, searched from several starting structures in PBEsol, corrected for its size, and set against HSE06's band edges", "program": "VASP 6.6.1, with our DFT code for the band edges and the permittivity, and pydefect 0.10.1 for the correction", "known_error": "Hydrogen's levels were 0.07 eV from measured ones on average in eight semiconductors, though in wide gaps it came out deep where a shallow state is also seen; formation energies were 0.5 eV off for Schottky and Frenkel pairs, nearly all in halides, and a like calculation of neutral oxygen vacancies was 0.8 eV off."}, "notes": ["Charges from +1 to −1 were calculated, in a supercell of 64 atoms whose images lie 9.7 Å apart. There, at one mean-value k-point, away from Γ, VASP relaxed eleven defect structures with PBEsol, and then, with r²SCAN, the best at each charge that the defect held. A relaxation stops, often at its first step in the second functional, once it is predicted to gain under 4 meV more in the first or 8 meV in the second, and that gain is counted. One that runs out of steps may have up to 50 meV left. The size correction (after Kumagai and Oba) uses a static permittivity of 8.4 to 14.1 by axis.", "Steam and hydrogen's other gaseous compounds are counted only as solids at 0 K, so in a crystal that hydrogen reduces easily the true formation energy is higher.", "Only its likeliest places were calculated, so a lower one may have been missed. Only the nearest neighbours are listed, so longer bonds may be left out. HSE06 often makes so wide a gap too narrow, by a few tenths of an eV or, in the widest, by over 2 eV, so levels may lie further from one edge or both than is given, and one just inside the true gap may be missed. The edges' error also passes into the formation energies of charged states, and of those with a shallow or localised carrier.", "The remaining notes are on the crystal's structure and ground state.", "r²SCAN puts Cu's and Ag's filled d levels too high, so such a compound's gap is typically 0.8 to 1.5 eV too narrow, and can close."], "values": {"host_band_gap_eV": 3.51, "stable_charges": [1, -1], "transition_levels": [{"charges": "+1/-1", "above_valence_band_eV": 2.44, "below_conduction_band_eV": 1.07}], "formation_energy_with_fermi_level_at_valence_band_top_eV": {"+1": 0.09, "0": 2.65, "-1": 4.97}, "formation_energy_with_fermi_level_in_mid_gap_eV": 1.84, "growth_for_these_energies": {"chemical_potentials_from_elements_at_0_K_eV": {"H": -1.28}, "in_equilibrium_with": ["elemental Ag", "solid Sc₂O₃ from the Materials Project", "solid ScO(OH) from the Materials Project"]}, "capture_of_a_carrier": {"charge_before": -1, "captures": "hole", "zero_phonon_line_eV": 2.32, "relaxation_energy_eV": 0.4, "mean_phonon_energy_meV": 60, "huang_rhys_factor": 6.7, "classical_barrier_to_nonradiative_capture_eV": 2.28, "emission_peak_if_radiative_eV": 1.91, "emission_width_at_300_K_eV": 0.4}}, "structure": {"cell": {"a": 3.204, "c": 18.604}, "sites": [["Ag", "3a", 0, 0, 0], ["Sc", "3b", 0, 0, 0.5], ["O", "6c", 0, 0, 0.1116]], "relaxed_in": "r²SCAN", "starting_structure": "a calculated one from the Materials Project"}, "ground_state": {"method": "r²SCAN", "program": "our DFT code", "energy_above_hull_meV_per_atom": 0, "magnetic_order": "none"}, "notes_on_the_results": {"notes": ["Aligned by the mean electrostatic potential, HSE06's valence-band top lies 0.61 eV below r²SCAN's, and its conduction-band bottom 0.39 eV above r²SCAN's, whose gap is 2.51 eV with the supercell's settings. Unless it is said below, a deep level stays put while those edges move, so its depth changes by that edge's shift.", "The level (+1/−1) takes more than one electron at once (negative U), and there the charge 0 lies 0.13 eV higher.", "At a charge of +1, it has 1 O at 0.98 Å. At a charge of −1, it has 3 Ag at 1.87 Å.", "By these energies the crystal can't form from O₂ at 1000 K and 1 bar (−1.10 eV for O), so the growth that needs the least of that gas is taken, whether or not it is the best. From H₂ gas at 1000 K and 1 bar, whatever else that would form, H⁺ costs −0.48 eV with the Fermi level at the valence-band top.", "At a charge of −1 the defect can capture a hole from the valence-band top, which frees 2.32 eV. The atoms then move, by 1.8 amu^½ Å in mass-weighted distance, and give 0.40 eV to phonons, so the emission peaks at 1.91 eV. Of that relaxation, 0.18 eV is the correction for the cell's size, mostly for the ions' polarisation beyond it. The motion and its forces are only those within the cell. By the forces that set off that motion, the phonons' mean energy is 60 meV, and so the Huang–Rhys factor is 6.7. That makes the band 0.36 eV wide at half its height in the cold, and 0.40 eV at 300 K. The two states' parabolas cross 2.3 eV up, which is the classical barrier to capture without light. Any error in HSE06's gap passes into these energies. This capture is at the level (0/−1), 2.32 eV above the valence-band top and 1.20 eV below the conduction-band bottom. That isn't among the levels above, since the state at a charge of 0 misses being stable by 0.13 eV where it comes nearest. In that state, with one unpaired electron and 63% of the atoms' spin on three Ag and one H, it has 3 Ag at 1.87 Å. Stiff modes rule the phonons' mean energy, so the Huang–Rhys factor is a lower bound. In our tests in GaN, this method's emission peaks were 0.15 to 0.9 eV too low."]}, "run_times": {"this_property": ["Our DFT code, r²SCAN single point (4 atoms, 196 k-points): 5 s on 4 vCPUs (AMD EPYC).", "Our DFT code, HSE06 single point with band energies, 2 runs (4 atoms, 196 k-points): 13 s (bands at 1 k-point) and 21 s (bands at 2 k-points) on 16 vCPUs (AMD EPYC).", "Our DFT code, r²SCAN single point with band energies (4 atoms, 432 k-points, bands at 4 k-points): 6 s on 4 vCPUs (AMD EPYC).", "Our DFT code, r²SCAN DFPT Γ-point phonons, permittivity and Born charges with their ground state (4 atoms, 196 k-points, further k-points of its own for the field's response): 20 s on 4 vCPUs (AMD EPYC).", "pydefect, finite-size charge corrections, 12 runs: 3 s each on 4 vCPUs (AMD EPYC), summing to 36 s.", "Its runs, timed or not, include those on the perfect crystal, and any on an element, but not those behind its hull of competing phases."]}}